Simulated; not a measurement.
{"formula": "Y2SiO5", "space_group": "C2/c", "property": "relaxed structure and ground state", "method": {"name": "r²SCAN", "program": "dft", "in_general": "The crystal is relaxed with density functional theory in a plane-wave PAW code, using r²SCAN, a meta-GGA functional, with spin. DFT starts from a learned potential's guess (PET-MAD or PET-OMat) where that lies near the starting structure, and from the starting structure too where the guess goes far. A few collinear magnetic orders are tried wherever a moment survives, and the relaxation keeps the starting symmetry unless such an order lowers it. All this is at 0 K, for perfectly ordered crystals, without zero-point energy, spin–orbit coupling, a Hubbard U or long-range dispersion forces."}, "values": {"volume_Å3_per_atom": 13.4, "density_g_per_cm3": 4.43, "formation_energy_eV_per_atom": -3.656, "cohesive_energy_eV_per_atom": 7.04, "band_gap_eV": 5.46, "least_direct_gap_eV": 5.46, "magnetic_order": "none"}, "structure": {"cell": {"a": 14.434, "b": 6.736, "c": 10.424, "beta": 122.21}, "sites": [["Y", "8f", 0.0366, 0.2446, 0.4652], ["Y", "8f", 0.1415, 0.1237, 0.8351], ["Si", "8f", 0.1814, 0.4094, 0.3076], ["O", "8f", 0.0179, 0.0955, 0.8976], ["O", "8f", 0.0896, 0.4984, 0.1419], ["O", "8f", 0.1191, 0.2131, 0.3203], ["O", "8f", 0.2037, 0.1465, 0.6752], ["O", "8f", 0.2005, 0.4322, 0.9375]], "relaxed_in": "r²SCAN", "starting_structure": "a measured one from the Crystallography Open Database", "before_relaxation": {"space_group": "C2/c", "cell": {"a": 14.402, "b": 6.721, "c": 10.41, "beta": 122.2}, "sites": [["Y", "8f", 0.037, 0.243, 0.466], ["Y", "8f", 0.141, 0.122, 0.835], ["Si", "8f", 0.181, 0.407, 0.308], ["O", "8f", 0.015, 0.102, 0.897], ["O", "8f", 0.089, 0.498, 0.143], ["O", "8f", 0.118, 0.213, 0.318], ["O", "8f", 0.202, 0.157, 0.67], ["O", "8f", 0.203, 0.429, 0.94]]}}, "measured": ["Measured at an unlisted temperature: a = 14.402 Å, b = 6.721 Å, c = 10.410 Å and β = 122.20° (Kristallografiya 15, 926, 1970; COD 1542007). The relaxed volume is 0.6% larger. In the measured cell, the relaxed fractional coordinates put every atom within 0.09 Å of its measured place."], "notes_on_the_results": {"notes": ["Relaxed Y₂SiO₅: space group C2/c, 32 atoms in the primitive cell, 13.40 Å³ per atom, 4.43 g/cm³", "Neighbours: Y1 has 7 O at 2.21 to 2.61 Å [1 more O at 3.34 Å]. Y2 has 6 O (1 at 2.21, 3 at 2.28 and 2 at 2.29 Å) [1 more O at 3.08 Å]. Si has 4 O (1 at 1.61, 2 at 1.63 and 1 at 1.64 Å) [SiO₄ tetrahedron, angles 102 to 114°]. O1 has 4 Y (2 at 2.21, 1 at 2.29 and 1 at 2.37 Å). O2, O4 and O5 have 1 Si at 1.61 to 1.63 Å and 2 Y at 2.28 to 2.34 Å. O3 has 1 Si at 1.64 Å and 3 Y (1 at 2.29, 1 at 2.38 and 1 at 2.61 Å). The shortest Y–Si distance is 3.11 Å and Y–Y 3.41 Å.", "Formation energy: −3.656 eV per atom, from hcp Y (space group P6_3/mmc, ferromagnetic in r²SCAN, unlike the real metal; the moments lower it by about 40 meV per atom), Si (space group Fd-3m) and O₂ molecules.", "Magnetism: no moments survive from a start with parallel spins.", "Band gap (r²SCAN): 5.46 eV, direct, at Γ."]}, "run_times": {"this_calculation": ["The learned potential PET-MAD, first guess at the structure, which DFT may not use (32 atoms): 14 s on 4 vCPUs (Intel Xeon).", "r²SCAN single point (32 atoms, 30 k-points, spin-polarised): 14 s on 16 vCPUs (AMD EPYC).", "r²SCAN single point (32 atoms, 108 k-points): 31 s on 4 vCPUs (Intel Xeon 6975P-C).", "r²SCAN relaxation (32 atoms, 30 k-points, 6 steps): 27 s on 16 vCPUs (AMD EPYC).", "r²SCAN single point with band energies (32 atoms, 30 k-points, bands at 65 k-points): 25 s on 16 vCPUs (AMD EPYC).", "r²SCAN single point with band energies (32 atoms, 30 k-points, bands at 21 k-points): 26 s on 4 vCPUs (AMD EPYC 9R45).", "Together these used 22 vCPU-minutes."]}}